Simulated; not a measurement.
{"step": "CH* → C* + H*", "covered_by": "Al*, 21 in the cell, or 15.3 a nm²", "face": "γ-TiAl(110)", "about": "Part of a network of reactions for the thermal atomic layer deposition of TiAl on itself. The slab was cut from the crystal at rev-vdW-DF2's lattice (a = 2.808, c = 4.064 Å), and is 8.4 Å thick, with its lowest 57% of atoms held and Al outermost. Its indices are those of the usual four-atom cell, whose a is √2 times that one. In rev-vdW-DF2 it had the lowest surface energy, by only 1 to 3%, of 8 endings of 5 low-index faces that aren't polar, each in its smallest cell, at chemical potentials midway between those of the film's equilibria with its two neighbouring solids. In rev-vdW-DF2's tests of this slab with Cl, CO and an adatom, a finer k-mesh than the energies' moved an energy of adsorption by up to 0.02 eV (1.3%), a wider cell (where the site was the same) by 0.02 eV (1.4%), and more held layers by 0.09 eV (6.0%), where the percentages are of those energies' mean size. The film is taken to be this form of the crystal, though it may grow in another, or be amorphous. The clean slab has no moment in rev-vdW-DF2, but r²SCAN+rVV10 has a magnetic state that is 5 meV an atom lower, which isn't used.", "method": "Plane-wave PAW DFT in our DFT code. rev-vdW-DF2 made the structures and vibrations, from starts that learned potentials proposed, and r²SCAN+rVV10, optB88-vdW and RPBE are single points on those structures. optB88-vdW is close kin to rev-vdW-DF2, so their agreement shows little. RPBE has no dispersion, so it binds large fragments too weakly, to the slab and to each other. A star marks what is adsorbed. Energies are electronic, with no zero-point energy unless they say so. PET-MAD ran with D3 dispersion. The slab is Al48Ti36, with its lowest 48 atoms held, in a cell of 1.37 nm² by 25 Å, with a dipole correction. Its k-mesh is 2×2 shifted for structures and 3×3 for energies, which are extrapolated from a Gaussian smearing of 0.2 eV. Each energy had a search for lower electronic states. rev-vdW-DF2's also tested for a magnet, and the other methods have spin only where it found one. In a bond or a structure the slab's atoms are marked (s) and the layer's (l), and z is from the slab's highest atom under the layer alone. Atoms count as bonded within 1.22 times the sum of their covalent radii plus 0.1 Å, and hollows of different stacking aren't told apart. Wavenumbers are with the slab held still, so by the reduced mass the stretch of a bond to one of its atoms is too low, by up to about half where that atom is much the lighter. The layer is held still too, so the stretch of a heavy atom's bond to one of its light atoms can be several times too low. The layer serves as the surface. Its atoms stay near their places in the lowest arrangement found in which all touch the slab, and none of the slab's moves by over about 1.8 Å. Each energy is taken against that layer alone. Whatever the equation names is added to the whole layer. Whether such a layer would form, or last at a process's temperature, isn't tested here. Each reactant and product is at its lowest found, in a cell of its own with the whole layer.", "the_layer_alone_in_rev-vdW-DF2": {"copies_by_their_bonds": {"Al to 4 Al and 1 Ti": 12, "Al to 1 Al": 9}, "contacts_of_bonding_length_between_copies": {"Al–Al": 56}}, "search": "The learned potential PET-MAD began 18 scans and 40 guesses with the bonds half made, and refined the lowest. DFT tried 2 of its lowest paths, and a lower one may exist. Moves between sites are taken to be faster than the step.", "known_errors": ["Against 15 barriers of small molecules on Ru, Rh, Ir and NiAl, derived from measurements (three are those of functionals that match molecular beams, one of them RPBE), the mean absolute error was 0.41 eV (46% of the mean size) in rev-vdW-DF2, 0.50 (55%) in r²SCAN+rVV10, 0.35 (39%) in optB88-vdW and 0.16 (18%) in RPBE. On average rev-vdW-DF2 put the 7 from the gas 0.56 eV (77%) too low, the 5 splittings on the surface 0.29 eV (31%) too low and the 3 recombinations 0.28 eV (22%) too high. In rev-vdW-DF2, 29 differences between them of over 0.2 eV (0.87 on average) were 58% off, and 86% had the right sign. So rev-vdW-DF2 missed our pass mark (0.2 eV and 25%, with differences under 50% off and 85% right in sign). RPBE met it. Trends between faces are barely tested. No measured case had a halogen, a precursor or a large ligand, or was on Mo or a silicide.", "That check is of clean faces. Among spectators only two values were checked, water's binding among O on Ru and CO's barrier to burning among O on Rh (with 0.44 of a layer, against the measured 0.5), and the mean absolute error was 0.18 eV (20% of the mean size) in rev-vdW-DF2, 0.33 (37%) in r²SCAN+rVV10, 0.18 (21%) in optB88-vdW and 0.27 (30%) in RPBE. These are too few for a pass.", "A lower arrangement may exist. A fragment that is no step's reactant has seldom had such a start.", "Of 161 random states and tops on covered faces, a search twice as long from another seed found one lower by over 0.1 eV for 29 (18%), by 1.12 eV at most, and only a higher one for 25. It found one for 1 of the 2 that had none.", "In 14 random cases with no spin in the narrower cells, VASP's r²SCAN+rVV10 gave the saddles' heights over their two ends within 0.008 eV of this program's on average (1.0% of their mean size), and 0.04 eV at worst."], "outcome": "The top is a saddle that was converged on DFT's forces, with a negative curvature along its mode. DFT relaxations from its two sides gave the structures before and after it. Those could stop at 0.05 eV/Å, so either may be a shelf and no true minimum.", "top_above_the_reactants_eV": {"covered": {"rev-vdW-DF2": 1.54, "r²SCAN+rVV10": 1.59, "optB88-vdW": 1.55, "RPBE": 1.56, "range": "0.05 eV, 3% of their mean size (0.05 eV without RPBE)"}, "clean": {"rev-vdW-DF2": 1.17, "r²SCAN+rVV10": 1.23, "optB88-vdW": 1.19, "RPBE": 1.26}}, "top_above_the_products_eV": {"covered": {"rev-vdW-DF2": 1.8, "r²SCAN+rVV10": 1.89, "optB88-vdW": 1.79, "RPBE": 1.66, "range": "0.23 eV, 13% of their mean size (0.10 eV without RPBE)"}, "clean": {"rev-vdW-DF2": 1.19, "r²SCAN+rVV10": 1.28, "optB88-vdW": 1.23, "RPBE": 1.15}}, "reaction_energy_eV": {"covered": {"rev-vdW-DF2": -0.26, "r²SCAN+rVV10": -0.29, "optB88-vdW": -0.24, "RPBE": -0.1, "range": "0.19 eV, 85% of their mean size (0.05 eV without RPBE)", "signs": "agree"}, "clean": {"rev-vdW-DF2": -0.02, "r²SCAN+rVV10": -0.05, "optB88-vdW": -0.04, "RPBE": 0.1}}, "rise_of_the_top_from_the_clean_face_eV": {"rev-vdW-DF2": 0.79, "r²SCAN+rVV10": 0.79, "optB88-vdW": 0.7, "RPBE": 0.7, "range": "0.09 eV, 12% of their mean size (0.09 eV without RPBE)", "signs": "agree"}, "rates": {"about": "By transition-state theory, at kT/h over the highest in free energy of the top and the two sides, with no tunnelling, diffusion or count of equivalent paths. Where two fragments meet, a constant is per site, and is to be multiplied by both coverages. The adsorbate's atoms vibrate harmonically on a rigid slab, with imaginary modes and those under 50 cm⁻¹ raised to that, which understates the entropy of what is loosely bound. They leave out the layer's own vibrations and the entropy of its arrangements.", "°C": [200, 300, 400], "forward": {"rev-vdW-DF2_zero_point_change_to_the_top_eV": -0.15, "rev-vdW-DF2_prefactor_over_the_top_at_300_°C_per_s": "1.4e+13", "log10_rate_constant_per_s": {"rev-vdW-DF2": [-1.8, 0.9, 2.8], "r²SCAN+rVV10": [-2.3, 0.4, 2.4], "optB88-vdW": [-1.9, 0.8, 2.7], "RPBE": [-2.0, 0.7, 2.6], "range": [0.5, 0.5, 0.4], "range_without_RPBE": [0.5, 0.5, 0.4]}}, "backward": {"rev-vdW-DF2_zero_point_change_to_the_top_eV": -0.03, "rev-vdW-DF2_prefactor_over_the_top_at_300_°C_per_s": "7.7e+12", "log10_rate_constant_per_s": {"rev-vdW-DF2": [-5.9, -2.6, -0.3], "r²SCAN+rVV10": [-6.9, -3.4, -0.9], "optB88-vdW": [-5.9, -2.6, -0.3], "RPBE": [-4.5, -1.4, 0.7], "range": [2.4, 2.0, 1.6], "range_without_RPBE": [1.0, 0.8, 0.6]}}}, "in_rev-vdW-DF2": {"apart": {"CH*": "C to 3 Al", "C*": "C to 4 Al and 2 Ti", "H*": "H to 1 Al"}, "along_the_path": {"before": {"eV_against_the_top_on_the_structures_mesh": -1.35, "parting_C1–H2_Å": 1.11, "bonded": "C to 4 Al"}, "top": {"eV_against_the_top_on_the_structures_mesh": 0.0, "parting_C1–H2_Å": 1.81, "bonded": "C to 4 Al; H to 1 Al"}, "after": {"eV_against_the_top_on_the_structures_mesh": -1.25, "parting_C1–H2_Å": 3.18, "bonded": "C to 4 Al; H to 1 Al"}}, "at_the_top": {"bonds_to_the_slab_Å": {"C1–Al(l)": [1.94, 2.01, 2.02, 2.13], "H2–Al(l)": [1.66]}, "bader_charge_e": -2.91, "bader_charges_e": {"C1": -2.46, "H2": -0.45}, "work_function_eV": {"the_layer_alone": 4.4, "with_it": 4.41}, "wavenumbers_cm-1": "1064i 357 379 491 622 1597", "structure_Å": "C1 0.00 0.00 2.62; H2 -1.12 0.36 3.99; Al(l) 1.88 0.36 2.95; Al(l) -0.18 1.54 1.33; Al(l) -2.09 -0.34 2.85; Al(l) -0.14 -1.63 1.43"}}, "run_times": ["a search for a fragment's layers with the learned potential PET-MAD (114 atoms): 3,559 s on 16 vCPUs (AMD EPYC).", "anneals by molecular dynamics, and relaxations with a learned potential, and not DFT (105 atoms): 98 s on one shared H100.", "relaxations with a learned potential, and not DFT (105 atoms): 1 s on one shared H100.", "rev-vdW-DF2 relaxation of a slab in our DFT code, 5 runs (105 atoms): 45 to 222 s each on 16 vCPUs (AMD EPYC).", "rev-vdW-DF2 single point on a slab in our DFT code, with a search for lower electronic states, 3 runs (105 to 107 atoms): 73 to 388 s each on 16 vCPUs (AMD EPYC, Intel Xeon).", "a search for a fragment's poses with the learned potential PET-MAD (107 atoms): 800 s on 16 vCPUs (Intel Xeon).", "a search for a step's saddles with the learned potential PET-MAD (107 atoms): 563 s on 16 vCPUs (AMD EPYC).", "rev-vdW-DF2 search for a saddle and its ends in our DFT code, with the learned potential PET-MAD choosing the steps (107 atoms): 1,043 s on 16 vCPUs (Intel Xeon).", "r²SCAN+rVV10 single point on a slab in our DFT code, with a search for lower electronic states, 2 runs (105 to 107 atoms): 165 to 180 s each on 16 vCPUs (AMD EPYC).", "optB88-vdW single point on a slab in our DFT code, with a search for lower electronic states, 2 runs (105 to 107 atoms): 50 to 53 s each on 16 vCPUs (AMD EPYC).", "RPBE single point on a slab in our DFT code, with a search for lower electronic states, 2 runs (105 to 107 atoms): 49 to 58 s each on 16 vCPUs (AMD EPYC, Intel Xeon).", "rev-vdW-DF2 force constants of an adsorbate by finite differences in our DFT code (107 atoms): 313 s on 16 vCPUs (Intel Xeon)."]}